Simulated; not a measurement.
{"formula": "Tl2CdCoF6", "space_group": "R-3m", "property": "relaxed structure and formation energy", "method": {"name": "r²SCAN+U (U = 2.3 eV on Co)", "program": "our DFT code", "known_error": "On oxides and halides with a U in our tests, it missed measured formation enthalpies by 0.03 eV per atom and volumes by 1% on average. Its competing phases and elements may have used any of our builds. Put on one zero, their energies agreed within 0.13 meV per atom in nine of ten, but about one magnetic run in fifty ended in another state."}, "notes": ["A learned potential took the relaxation's first steps, and DFT finished it. No distortion of lower symmetry was looked for, except any that an order of spins or orbitals brings, so the crystal may be unstable against one.", "The values with spin–orbit coupling rest on a further run, with no atom moved and the spins started along c. All the others leave it out. In our tests on six compounds, our DFT code and VASP differed by 0.01 eV per atom on average in the coupling's effect on the formation energy.", "The hull is built from a list of measured and predicted phases of these elements, in the same method. Most of those were relaxed by a learned potential and then loosely by DFT, which in a few left the potential's cell as it was.", "The energies of the metals with a U, and of O₂, F₂ and Cl₂, each have a shift that is fitted to measured formation enthalpies.", "In our tests on fluorides of Cr and Co, the method favoured the metal's higher valence by about 0.2 eV per metal atom, which bears on the energy above the hull.", "The formation energy is relative to hcp Tl, hcp Cd, Co's fitted energy and F₂'s fitted energy.", "Our list of phases has no other structure of this formula, so none was compared.", "Its gap is called direct or indirect in the zone of the magnetic cell, which is twice as large as the crystal's primitive cell and folds its bands.", "In our tests on five chlorides and bromides, the gap in r²SCAN with a U was up to 1.5 eV too narrow. We have tested no fluoride, whose gap may be several eV too narrow.", "With spin–orbit coupling a gap in r²SCAN+U is usually too narrow, so it needn't be nearer the real one than the gap without.", "r²SCAN+U can choose the wrong magnetic order, or give one to a crystal that really has none.", "With a U, an order of the d orbitals can distort a crystal far more than it really does."], "caution": "Some of these results are doubtful; see the notes after them.", "values": {"formation_energy_eV_per_atom": -2.246, "energy_above_hull_meV_per_atom": 0, "band_gap_eV": 3.23, "gap_is_direct": true, "least_direct_gap_eV": 3.23, "density_g_per_cm3": 7.42, "volume_Å3_per_atom": 15.53, "magnetic_order": "antiferromagnetic", "kind_of_order_is_decided_in_this_method": true, "net_moment_μB_per_formula_unit": 0.0, "formation_energy_with_spin_orbit_eV_per_atom": -2.205, "band_gap_with_spin_orbit_eV": 3.09, "dimensions_of_bonding": 3, "is_polar": false, "nearest_neighbours_Å": {"Co–F": 2.04, "Cd–F": 2.22, "Tl–F": 2.97}, "neighbours": {"Tl": "12 F (3 at 2.97, 6 at 3.01 and 3 at 3.07 Å) [TlF₁₂ cuboctahedron]", "Cd": "6 F at 2.22 Å [CdF₆ octahedron]", "Co": "6 F at 2.04 Å [CoF₆ octahedron]", "F": "1 Co at 2.04 Å, 1 Cd at 2.22 Å (Co–F–Cd 179°) and 4 Tl (1 at 2.97, 2 at 3.01 and 1 at 3.07 Å)"}, "shortest_distances_of_other_pairs_Å": {"Tl–Cd": 3.67, "Tl–Co": 3.68}, "lowest_mixture_of_other_formulas": [{"formula": "TlCdF3", "space_group": "Pbam", "share_of_atoms": 0.5, "formation_energy_eV_per_atom": -2.272, "structure_is_from": "the Materials Project"}, {"formula": "TlCoF3", "space_group": "Pm-3m", "share_of_atoms": 0.5, "formation_energy_eV_per_atom": -2.211, "structure_is_from": "the Materials Project"}], "energy_above_that_mixture_meV_per_atom": -4}, "structure": {"cell": {"a": 6.027, "c": 14.813}, "sites": [["Tl", "6c", 0, 0, 0.2478], ["Cd", "3a", 0, 0, 0], ["Co", "3b", 0, 0, 0.5], ["F", "18h", 0.1612, 0.8388, 0.5784]], "relaxed_in": "r²SCAN+U (U = 2.3 eV on Co)", "before_relaxation": {"source": "a calculated one from the Alexandria database", "space_group": "Fm-3m", "cell": {"a": 8.672}, "sites": [["Tl", "8c", 0.25, 0.25, 0.25], ["Cd", "4a", 0, 0, 0], ["Co", "4b", 0.5, 0.5, 0.5], ["F", "24e", 0.2611, 0, 0]]}}, "notes_on_the_results": {"notes": ["The crystal's structure is within 0.1 Å of space group Fm-3m.", "The crystal's relaxation began in space group Fm-3m with 10 atoms in the primitive cell, and didn't keep that symmetry.", "Through its 12 F, Tl shares faces with 6 Tl, 4 Cd and 4 Co, and corners with 12 Tl. Through its 6 F, Cd shares faces with 8 Tl, and corners with 6 Co. Through its 6 F, Co shares faces with 8 Tl, and corners with 6 Cd.", "In rougher runs, whose k-points may differ, another magnetic order lies only 1.0 meV per Co above the one that is given, and has a gap in r²SCAN+U that is about 0.3 eV wider.", "Occupations of the d shells' natural orbitals, out of 1 for each spin, with U = 2.3 eV on Co: Co, majority 1.00 × 3, 0.99 × 2 and minority 1.00 × 2, 0.08 × 2, 0.03.", "The electrons with a U may settle in several states, and this is the lowest that a search found in this cell. The orbitals with a U have less symmetry than the starting structure, and the atoms were free to follow."]}, "run_times": {"relaxation_and_ground_state": ["The learned potential PET-OMat, first guess at the structure, which DFT may not use (10 atoms): 7 s on 4 vCPUs (AMD EPYC).", "Our DFT code, r²SCAN+U single point, 3 runs (10 atoms, 4×4×4 k-mesh, spin-polarised): 16 to 28 s each on 4 vCPUs (Intel Xeon), summing to 63 s.", "Our DFT code, r²SCAN+U search for the lowest filling of the orbitals, 3 runs (spin-polarised, light settings): from 17 s (20 atoms, 8 k-points) to 57 s (10 atoms, 16 k-points) on 4 vCPUs (Intel Xeon), summing to 98 s.", "Our DFT code, r²SCAN+U single point, 12 runs: from 7 s (10 atoms, 50 k-points, light settings) to 32 s (20 atoms, 32 k-points, spin-polarised, light settings) on 4 vCPUs (Intel Xeon), summing to 3.2 min.", "Our DFT code, r²SCAN+U relaxation, 3 runs (10 atoms, 4×4×4 k-mesh, spin-polarised): from 14 s (3 steps) to 33 s (6 steps) on 4 vCPUs (Intel Xeon), summing to 73 s.", "Our DFT code, r²SCAN+U relaxation, 2 runs (spin-polarised, 2 steps): 8 s (10 atoms, 6×6×6 k-mesh) and 13 s (20 atoms, 108 k-points) on 16 vCPUs (AMD EPYC).", "Our DFT code, r²SCAN+U single point with band energies, 3 runs (20 atoms, spin-polarised): from 12 s (24 k-points, bands at 12 k-points) to 42 s (108 k-points, bands at 96 k-points) on 16 vCPUs (Intel Xeon), summing to 87 s.", "Our DFT code, r²SCAN+U+SOC single point with band energies, 2 runs (20 atoms, 24 k-points): 39 s (bands at 12 k-points) and 55 s (with a search for the band edges over many further k-points) on 16 vCPUs (Intel Xeon).", "Together these used 83 vCPU-minutes."]}}